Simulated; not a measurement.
{"formula": "Sr2YbPaO6", "space_group": "R-3m", "property": "Bader charges", "method": {"name": "r²SCAN, with Bader's analysis of the density", "program": "our DFT code", "known_error": "In our tests on over 100 crystals, our DFT code's and VASP's mean charges of an element differed by 0.01 e in the median, and by about 0.3 e at most, in perchlorates, where our DFT code's match a calculation with all the electrons."}, "notes": ["A Bader charge is not an oxidation state: in a salt it's usually smaller, and in an alloy it also counts how the atoms share the space.", "Our own script averages the atoms' charges, and gives any maximum of the density on a bond between two like atoms of a non-metal or metalloid to those atoms.", "The values leave out spin–orbit coupling.", "The remaining notes are on the crystal's structure and ground state.", "Few compounds of Pa have been made, so a missing competing phase is likelier than usual.", "r²SCAN binds trivalent Yb too weakly, by about 0.6 eV for each Yb atom beyond its usual error, and divalent YbCl₂ by 0.4, in our tests against measurement. It also puts Yb's filled 4f levels too high, which narrows the gap of a compound of divalent Yb or closes it.", "Beside the open 4f shell of trivalent Ce, Eu or Yb, the gap in r²SCAN usually opens at the 4f levels, and was 4 to 8 times too narrow in our tests on five oxides.", "With spin–orbit coupling a gap in r²SCAN is usually too narrow, so it needn't be nearer the real one than the gap without.", "r²SCAN can choose the wrong magnetic order, or give one to a crystal that really has none."], "caution": "The crystal's structure or ground state is in some doubt; see the notes after the results.", "values": {"mean_charges_e": {"Sr": 1.65, "Yb": 2.13, "Pa": 2.89, "O": -1.39}, "mean_basin_volumes_Å3": {"Sr": 19.2, "Yb": 11.7, "Pa": 15.4, "O": 16.2}}, "structure": {"cell": {"a": 6.082, "c": 15.252}, "sites": [["Sr", "6c", 0, 0, 0.2725], ["Yb", "3a", 0, 0, 0], ["Pa", "3b", 0, 0, 0.5], ["O", "18h", 0.1589, 0.8411, 0.5895]], "relaxed_in": "r²SCAN", "starting_structure": "a guess, made by putting other elements into a known structure and scaling its cell"}, "ground_state": {"method": "r²SCAN", "program": "our DFT code", "energy_above_hull_meV_per_atom": 102, "magnetic_order": "ferromagnetic", "kind_of_order_is_decided_in_this_method": false}, "notes_on_the_results": {"notes": ["The remaining notes are on the crystal's structure and ground state.", "The crystal's relaxation began in space group Fm-3m with 10 atoms in the primitive cell, and didn't keep that symmetry.", "The magnetic order is undecided, since the lowest states are too close to rank with confidence.", "The gap depends on the order: in r²SCAN and on the same k-points, another state, with opposed spins and no net moment, has a gap that is 0.13 eV wider."]}, "run_times": {"this_property": ["Our DFT code, r²SCAN single point with Bader charges (10 atoms, 6×6×6 k-mesh, spin-polarised): 62 s on 4 vCPUs (Intel Xeon)."]}}